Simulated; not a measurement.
{"formula": "NbNiPt14", "space_group": "P4/mmm", "property": "electric field gradients and quadrupole couplings", "method": {"name": "r²SCAN", "program": "our DFT code", "known_error": "These runs use our DFT code's usual PAW data, as the ground state did."}, "notes": ["The gradients are for atoms at rest. Vzz is the tensor's principal value of largest size. A coupling is the size of eQVzz/h, for the isotope's tabulated quadrupole moment Q (Stone, IAEA, INDC(NDS)-0833, 2021). A site's number counts its element's sites in the structure's order.", "Spin–orbit coupling is left out, which can move the gradients at and beside Pt. In our tests it moved some heavy elements' by next to nothing, and Bi's in Bi₂Se₃ by over half.", "The gradients are those of the magnetic state, whose order, uneven filling of the orbitals or slight distortion can give a site a gradient or an asymmetry that the structure's symmetry forbids. Where it makes a site's atoms differ, the largest is given. An NQR line leaves out the hyperfine field of that order, which would split it.", "The remaining notes are on the crystal's structure and ground state.", "r²SCAN can give a metal moments that are too large, or that the real one lacks, and can choose the wrong order."], "caution": "Some of these results are doubtful; see the notes after them.", "values": {"sites": {"Nb": {"Vzz_1e21_V_per_m2": -1.75, "asymmetry": 0.0, "isotope": "93Nb", "quadrupole_coupling_size_MHz": 13.5, "highest_NQR_line_MHz": 2.26}, "Ni": {"Vzz_1e21_V_per_m2": 8.67, "asymmetry": 0.0, "isotope": "61Ni", "quadrupole_coupling_size_MHz": 34.0, "highest_NQR_line_MHz": 17.0}, "Pt1": {"Vzz_1e21_V_per_m2": 1.14, "asymmetry": 0.0, "Vzz_axis": "along c"}, "Pt2": {"Vzz_1e21_V_per_m2": -5.64, "asymmetry": 0.0, "Vzz_axis": "along c"}, "Pt3": {"Vzz_1e21_V_per_m2": 3.15, "asymmetry": 0.04, "Vzz_axis": "along c"}, "Pt4": {"Vzz_1e21_V_per_m2": 11.6, "asymmetry": 0.05, "Vzz_axis": "at right angles to c (towards a neighbouring Nb)"}, "Pt5": {"Vzz_1e21_V_per_m2": 1.79, "asymmetry": 0.57, "Vzz_axis": "along its bonds to Nb and Pt"}}}, "structure": {"cell": {"a": 5.547, "c": 7.88}, "sites": [["Nb", "1a", 0, 0, 0], ["Ni", "1c", 0.5, 0.5, 0], ["Pt", "1b", 0, 0, 0.5], ["Pt", "1d", 0.5, 0.5, 0.5], ["Pt", "2e", 0, 0.5, 0.5], ["Pt", "2f", 0, 0.5, 0], ["Pt", "8r", 0.2512, 0.2512, 0.2418]], "relaxed_in": "r²SCAN", "starting_structure": "a calculated one from the Alexandria database"}, "ground_state": {"method": "r²SCAN", "program": "our DFT code", "energy_above_hull_meV_per_atom": 37, "magnetic_order": "antiferromagnetic"}, "notes_on_the_results": {"notes": ["At Pt3, a coarser mesh of k-points changes the gradient by 18%.", "At Pt5, a coarser mesh of k-points changes the gradient by 17%.", "By Löwdin's projections in our DFT code, Pt2's d orbitals hold 9.05 electrons, and dxy + dx²−y² − (dxz + dyz)/2 − dz² is −0.13, with z along the axis of Vzz; Pt3's d orbitals hold 8.95 electrons, and dxy + dx²−y² − (dxz + dyz)/2 − dz² is −0.01, with z along the axis of Vzz; Pt4's d orbitals hold 8.92 electrons, and dxy + dx²−y² − (dxz + dyz)/2 − dz² is +0.08, with z along the axis of Vzz. These counts move charge from anions to cations, so they compare only between sites with like neighbours, and to about 0.03 electron. A positive imbalance makes Vzz more positive, but uneven p orbitals, which aren't counted, often outweigh it.", "The gradient at Pt1, Pt2, Pt3, Pt4 and Pt5 is what is left of large parts that cancel.", "The gradient at Ni is less sure than the known error says. In our repeats of gradients over 0.3 × 10²¹ V/m² that passed our other checks, our DFT code's and VASP's sizes differed by over a quarter at 17 of 48 sites of Ni, against 4% of the sites of most other elements.", "At Nb and Ni, a coarser mesh of k-points may change the gradient by up to a quarter, or by 0.04 × 10²¹ V/m² where it is small.", "We haven't compared a gradient at Pt1, Pt2, Pt3, Pt4 and Pt5 with measurement, so the known error doesn't cover it."]}, "run_times": {"this_property": ["Our DFT code, r²SCAN single point with electric field gradients, 3 runs (32 atoms, 196 k-points, spin-polarised): 92 s to 4.0 min each on 16 vCPUs (Intel Xeon), summing to 7.9 min.", "Our DFT code, r²SCAN search for the lowest filling of the orbitals with electric field gradients (32 atoms, 196 k-points, spin-polarised): 2.3 min on 16 vCPUs (Intel Xeon).", "Our DFT code, r²SCAN single point with electric field gradients on a coarser k-mesh as a check (32 atoms, 128 k-points, spin-polarised): 84 s on 16 vCPUs (Intel Xeon).", "Our DFT code, r²SCAN single point (32 atoms, 432 k-points, spin-polarised): 4.5 min on 16 vCPUs (Intel Xeon).", "Together these used 4.3 vCPU-hours."]}}